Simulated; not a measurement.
{"formula": "NiTeO4", "space_group": "P2_1/c", "property": "dielectric response", "method": {"name": "r²SCAN+U (U = 2.4 eV on Ni) finite displacements for the vibrations and the Born charges, by forces and Berry phases, and HSE06 perturbation theory for the electronic permittivity, at 0 K, in its magnetic order", "program": "dft", "known_error": "In our tests of this method on magnetic insulators in which HSE06 gave a value, most of them with a U, the electronic permittivity was typically 5% from the measured one (12 crystals, whose mean errors reached 10%), and the static one typically 7% (15, many measured at room temperature, whose mean errors reached 21%)."}, "notes": ["The indices and the reflectance, at normal incidence, hold well below the gap and above the vibrations, and the polarisability is by Clausius and Mossotti's relation. A single permittivity is a mean over directions, and the single index and the reflectance follow from the mean electronic permittivity. The principal indices are listed lowest first, and the birefringence is their spread.", "Tensors have x along a and y in the plane of a and b, and a Born tensor is that of the atom at its site's listed position, with a row for each direction of the field. An element's sites are numbered in the structure's order.", "The listed frequencies are harmonic, at Γ and transverse, with each degenerate set given once. Stability away from Γ wasn't calculated.", "The values leave out spin–orbit coupling.", "The remaining notes are on the crystal's structure and ground state.", "In our tests on oxides of divalent Mn or Ni, the gap in r²SCAN with a U was mostly too narrow, by up to 1.8 eV.", "r²SCAN+U can choose the wrong magnetic order, or give one to a crystal that really has none."], "caution": "Some of these results are doubtful; see the notes after them.", "values": {"static_permittivity": 11.4, "electronic_permittivity": 4.3, "ionic_permittivity": 7.06, "refractive_index": 2.07, "principal_refractive_indices": [2.037, 2.053, 2.127], "birefringence": 0.09, "reflectance_below_the_gap": 0.122, "electronic_polarisability_Å3_per_formula_unit": 8.26, "static_permittivity_tensor": [[9.33, 0, -2.02], [0, 12.1, 0], [-2.02, 0, 12.6]], "electronic_permittivity_tensor": [[4.22, 0, 0.15], [0, 4.22, 0], [0.15, 0, 4.45]], "born_charges_e": [{"site": "Ni", "mean": 2.19, "tensor": [[2.38, 0.51, 0.44], [0.4, 2.02, -0.42], [0.32, -0.06, 2.17]]}, {"site": "Te", "mean": 5.44, "tensor": [[4.64, 0.3, -0.68], [1.2, 5.58, 0.28], [-0.61, -0.48, 6.11]]}, {"site": "O1", "mean": -1.7, "tensor": [[-1.72, 0.39, -0.18], [0.35, -1.63, -0.18], [-0.07, -0.23, -1.75]]}, {"site": "O2", "mean": -2.12, "tensor": [[-1.79, -0.68, 0.3], [-0.65, -2.17, 0.9], [0.22, 0.75, -2.39]]}], "infrared_active_frequencies_cm-1": [153, 160, 173, 181, 190, 255, 257, 278, 281, 289, 302, 333, 354, 464, 495, 517, 525, 645, 664, 743, 745], "permittivity_that_each_adds": [0.05, 0.51, 0.1, 0.06, 0.08, 0.16, 0.76, 0.88, 1.54, 0.11, 0.07, 0.62, 0.06, 0.69, 0.0, 0.2, 0.34, 0.38, 0.32, 0.1, 0.0], "other_optical_frequencies_cm-1": [115, 261, 270, 390, 396, 418, 516, 564, 628, 635, 716, 767], "highest_polar_longitudinal_frequency_cm-1": 786}, "structure": {"cell": {"a": 5.547, "b": 4.662, "c": 5.568, "beta": 113.33}, "sites": [["Ni", "2a", 0, 0, 0], ["Te", "2d", 0.5, 0, 0.5], ["O", "4e", 0.1748, 0.1823, 0.3617], ["O", "4e", 0.3518, 0.7187, 0.6706]], "relaxed_in": "r²SCAN+U (U = 2.4 eV on Ni)", "starting_structure": "a calculated one from the Materials Project"}, "ground_state": {"method": "r²SCAN+U", "program": "dft", "energy_above_hull_meV_per_atom": 0, "magnetic_order": "antiferromagnetic"}, "notes_on_the_results": {"notes": ["Perturbation theory here doesn't take r²SCAN with spin, so the electronic permittivity is HSE06's, on the same structure. The field's k-mesh was a little too coarse. So HSE06's response is corrected by half of the change that PBEsol+U shows from that mesh to a converged one, since HSE06's electronic permittivity changed by about that share in our tests. Uncorrected, the mean electronic permittivity is 4.24.", "Of the 7.06 that the ions add to the mean permittivity, 1.54 comes from the vibration at 281 cm⁻¹ (kinetic energy 79% O and 12% Ni), 0.88 from that at 278 cm⁻¹ (47% O, 27% Ni and 26% Te) and 0.76 from that at 257 cm⁻¹ (66% O, 18% Ni and 16% Te). The lowest vibration that adds 0.1 or more is at 160 cm⁻¹ (57% Ni and 34% Te), and adds 0.51. The polar vibrations' mean frequency, weighted by what each adds and taken over inverse squares, is 283 cm⁻¹.", "The lowest optical vibration's kinetic energy is 100% O, and the highest one's 100% O.", "The structure's symmetry forbids piezoelectricity.", "For comparison, the crystal was relaxed again and calculated wholly in PBEsol, with a U of 6.2 eV on Ni. Its volume there is 0.6% larger. Its gap on the k-mesh is then 1.20 eV. That gives a mean electronic permittivity of 5.12 and a static one of 12.9, with the lowest vibration at 111 cm⁻¹. That relaxation, and any run in PBEsol with phonons or Berry phases, count in this record's times, but not in its values."]}, "run_times": {"this_property": ["r²SCAN+U finite-difference Γ-point phonons with their ground state (24 atoms, 60 k-points, spin-polarised): 16 s on one H100 GPU.", "r²SCAN+U single point with Berry-phase polarisation, 19 runs (24 atoms, 126 k-points, spin-polarised): 1.7 to 6.2 min each on 4 vCPUs, summing to 63 min.", "HSE06 single point (24 atoms, 18 k-points, spin-polarised): 20 s on 16 vCPUs (AMD EPYC).", "HSE06 DFPT permittivity and Born charges with their ground state (24 atoms, 18 k-points, spin-polarised): 26 min on 32 vCPUs (Intel Xeon).", "PBEsol+U single point, 3 runs (24 atoms, spin-polarised): from 18 s (32 k-points) to 47 s (150 k-points) on 4 vCPUs, summing to 1.7 min.", "PBEsol+U single point with band energies, 3 runs (24 atoms, 150 k-points, spin-polarised): from 31 s (bands at 5 k-points) to 80 s (bands at 84 k-points) on 4 vCPUs, summing to 2.9 min.", "PBEsol+U single point with band energies (24 atoms, 150 k-points, bands at 64 k-points, spin-polarised): 4 s on one H100 GPU.", "PBEsol+U DFPT permittivity and Born charges with their ground state (24 atoms, 18 k-points, spin-polarised): 3.9 min on 4 vCPUs (AMD EPYC 9R45).", "PBEsol+U DFPT permittivity and Born charges with their ground state (24 atoms, 105 k-points, 192-point k-mesh for the field's response in a reduced basis, spin-polarised): 3.6 min on one H100 GPU.", "PBEsol+U relaxation (24 atoms, 32 k-points, spin-polarised, 6 steps): 17 s on 4 vCPUs (AMD EPYC 9R45).", "PBEsol+U DFPT Γ-point phonons, permittivity and Born charges with their ground state (24 atoms, 105 k-points, further k-points of its own for the field's response, spin-polarised): 8.7 min on 16 vCPUs (Intel Xeon).", "Together these used 21 vCPU-hours and 4.0 min of an H100."]}}